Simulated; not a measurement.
{"formula": "Ca2GeO4", "space_group": "Pnma", "property": "point defect", "of": {"defect": "O vacancy", "site": ["O", "8d", 0.1637, 0.5438, 0.2837]}, "method": {"name": "HSE06 supercell at one k-point, with the atoms relaxed from where r²SCAN left them after a search in PBEsol, and corrected for its size, with r²SCAN's changes of energy in a larger supercell of 280 atoms", "program": "VASP 6.6.1, with our DFT code for the band gap and the permittivities, and pydefect 0.10.1 for the correction", "known_error": "Seven anion vacancies' levels were 0.5 eV from measured ones on average; those tests had no larger supercell and no relaxation in the hybrid."}, "notes": ["Only the nearest neighbours are listed, so longer bonds may be left out. An element's sites are numbered in the order in which the structure lists them.", "The remaining notes are on the crystal's structure and ground state.", "The gap in r²SCAN is typically 20 to 30% too narrow, by our tests."], "caution": "Some of these results are doubtful; see the notes after them.", "values": {"host_band_gap_eV": 5.49, "stable_charges": [2, 0], "further_charges_may_be_stable": true, "transition_levels": [{"charges": "+2/0", "above_valence_band_eV": 2.7, "below_conduction_band_eV": 2.79}]}, "structure": {"cell": {"a": 11.388, "b": 6.778, "c": 5.238}, "sites": [["Ca", "4a", 0, 0, 0], ["Ca", "4c", 0.2204, 0.25, 0.4922], ["Ge", "4c", 0.4039, 0.25, 0.9303], ["O", "4c", 0.0461, 0.25, 0.7124], ["O", "4c", 0.4072, 0.25, 0.2634], ["O", "8d", 0.1637, 0.5438, 0.2837]], "relaxed_in": "r²SCAN", "starting_structure": "a measured one from the Crystallography Open Database"}, "ground_state": {"method": "r²SCAN", "program": "our DFT code", "energy_above_hull_meV_per_atom": 0, "magnetic_order": "none"}, "notes_on_the_results": {"notes": ["Charges from +2 to 0 were calculated, in a supercell of 112 atoms whose images lie 12.5 Å apart. There, at one mean-value k-point, away from Γ, VASP relaxed 16 defect structures with PBEsol, and then, with r²SCAN, the best at each charge that the defect held. A relaxation stops, often at its first step in the second functional, once it is predicted to gain under 4 meV more in the first or 8 meV in the second, and that gain is counted. One that runs out of steps may have up to 50 meV left. The size correction (after Kumagai and Oba) uses a static permittivity of 7.6 to 8.1 by axis. Each of three sites of O had its own search through the charges. The numbers here are for the site O3, on which the defect costs least in r²SCAN, to within 0.1 eV, in mid-gap.", "VASP then relaxed the perfect cell and three of the defect's structures in HSE06, on the same lattice. The perfect cell's atoms moved by up to 0.01 Å, which gained 0.04 eV, and the defect's structures were given the same moves beforehand. The valence-band top is the perfect cell's highest level, moved by r²SCAN's step from its k-point to the true top. The gap of 5.49 eV is HSE06's by our DFT code on r²SCAN's structure, plus the 0.03 eV by which relaxing widened it at the cell's k-point.", "With r²SCAN, VASP also relaxed the states that are stable or nearly so in a larger supercell, of 280 atoms whose images lie 16.9 Å apart, and corrected them likewise. That changed their energies by +0.02 eV at +2, −0.01 eV at +1 and 0.00 eV at 0. HSE06 wasn't run in that cell, and its energies at those charges are given the same changes.", "As the Fermi level rises through the gap, the defect's charge goes from +2 to 0. (+2/0) lies 2.70 eV above the valence-band top and 2.79 eV below the conduction-band bottom. It takes more than one electron at once (negative U), and there the charge +1 lies 0.18 eV higher. No negative state was found to be stable in the gap.", "Counting from the valence-band top, the study from r²SCAN's energies, in HSE06's gap of 5.46 eV on r²SCAN's structure, has (+2/0) at 2.57 eV.", "At a charge of +2, one Ge atom nearby moves 1.0 Å away from the site, and then has 4 O at 1.73 to 1.91 Å. At a charge of 0, its nearest Ge (at first 1.76 Å away) moves about 0.3 Å inwards.", "The defect's own relaxation in HSE06 gained 0.02 eV at +2, 0.01 eV at +1 and 0.01 eV at 0.", "The following capture's numbers are only for information, and aren't settled, since one of its two states isn't counted as stable. At a charge of +1 the defect can capture a hole from the valence-band top, which frees 2.87 eV. The atoms then move, by 10.1 amu^½ Å in mass-weighted distance, and give 2.73 eV to phonons, so the emission peaks at 0.15 eV. Of that relaxation, 0.41 eV is the correction for the cell's size, mostly for the ions' polarisation beyond it. The motion and its forces are only those within the cell. By the forces that set off that motion, the phonons' mean energy is 38 meV, and so the Huang–Rhys factor is 72. That makes the band 0.76 eV wide at half its height in the cold, and 0.96 eV at 300 K. The two states' parabolas cross 0.00 eV up, which is the classical barrier to capture without light. Any error in HSE06's gap passes into these energies. This capture is at the level (+2/+1), 2.87 eV above the valence-band top and 2.62 eV below the conduction-band bottom. That isn't among the levels above, since the state at a charge of +1 misses being stable by 0.18 eV where it comes nearest. In that state, with one unpaired electron and 92% of the atoms' spin on one Ge and three O, its nearest Ge (at first 1.76 Å away) moves by under 0.05 Å on average.", "No run was made at a negative charge, since the search stops where PBEsol shows no level of the defect's own for more electrons, so such a state isn't ruled out.", "The levels on the other sites are only for information, and are from r²SCAN's energies in the first supercell, counted from HSE06's valence-band top. On O1 it costs 0.28 eV more in mid-gap, and has (+2/+1) at 1.91 eV; (+1/0) at 2.45 eV. On O2 it costs 0.05 eV less in mid-gap, and has (+2/+1) at 0.89 eV; (+1/0) at 2.04 eV. Another site is within 0.1 eV of the cheapest somewhere in the gap, and its donor and deepest levels may differ from the reported site's by over 0.25 eV, so the real crystal may have both sites' levels.", "HSE06 often makes so wide a gap too narrow, by a few tenths of an eV or, in the widest, by over 2 eV, so levels may lie further from one edge or both than is given, and one just inside the true gap may be missed.", "The remaining notes are on the crystal's structure and ground state.", "Learned potentials relaxed some other structures of this formula and put them higher, and DFT didn't calculate them, so one may still be lower."]}, "run_times": {"this_property": ["Our DFT code, r²SCAN single point (28 atoms, 24 k-points): 15 s on 4 vCPUs (AMD EPYC).", "Our DFT code, HSE06 single point with band energies (28 atoms, 18 k-points, bands at 6 k-points): 3.6 min on 16 vCPUs (AMD EPYC).", "Our DFT code, r²SCAN single point with band energies (28 atoms, 64 k-points, bands at 4 k-points): 23 s on 16 vCPUs (AMD EPYC).", "Our DFT code, r²SCAN DFPT Γ-point phonons, permittivity and Born charges with their ground state (28 atoms, 24 k-points, further k-points of its own for the field's response): 71 s on 16 vCPUs (AMD EPYC).", "pydefect, finite-size charge corrections, 24 runs: 2 to 3 s each on 4 vCPUs, summing to 53 s.", "Its runs, timed or not, include those on the perfect crystal, and the semilocal search for the defect's structures."]}}